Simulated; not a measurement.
{"formula": "Sc2HfSe4", "space_group": "Cmmm", "property": "orbital make-up of the electronic states", "method": {"name": "r²SCAN, with Löwdin's projections of the states", "program": "our DFT code", "known_error": "In our tests on 61 crystals, our DFT code and VASP agreed within 0.05 eV on a centre and 1 point on a share nine times in ten, but another choice of orbitals often changes a share by 10 to 60% of itself, and typically moves a centre by 0.1 eV, or by 0.3 for an early metal's d and 0.7 for a metal's p."}, "notes": ["Our DFT code projects the states on free atoms' orbitals, made orthogonal by Löwdin's method, and our own script averages over energy, so counts and shares are approximate.", "A shell's centre is the mean energy of the middle 80% of its filled states, over all its element's atoms, and its marks are the means around their 10% and 90% points. Its count includes its share of the bonds, so a formally empty shell has one too.", "Energies are from the Fermi level, and states are counted down to −17 eV. A shell may have gaps between its marks, so its centre is a mean and needn't be a level. Weight in a distant band can pull a mark far out, and the centre too.", "Densities of states are of both spins, and are converged to about 5%, except beside narrow peaks and in dips. Those at the Fermi level are averaged over about 0.1 eV, so beside a steep edge they take in its tail.", "The rest of the states lies in shells that aren't named, such as most elements' outer s, or in no orbital, as between the atoms. Most metals' empty p shells aren't projected on, so their neighbours' counts and shares take in part of that weight.", "The d shell of Sc is wide enough to take in part of the neighbours' states, so its weight in the filled states and at the Fermi level can be too high.", "These states are calculated without spin–orbit coupling, which would split Hf 5d and Se 4p."], "values": {"filled_shells": {"Sc 3d": {"electrons_per_atom": 1.9, "centre_eV": null, "lower_mark_eV": null, "upper_mark_eV": -0.3}, "Hf 5d": {"electrons_per_atom": 2.9, "centre_eV": null, "lower_mark_eV": null, "upper_mark_eV": -0.3}, "Se 4p": {"electrons_per_atom": 4.6, "centre_eV": -4.53, "lower_mark_eV": -6.1, "upper_mark_eV": -3.0}}, "states_at_the_fermi_level_per_eV_per_atom": 0.47, "mean_states_per_eV_per_atom_in_ranges_from_the_fermi_level": {"−1.5 to 0 eV": 0.19, "−0.3 to 0 eV": 0.42, "0 to 0.3 eV": 0.54, "0 to 1.5 eV": 0.88}, "shares_at_the_fermi_level_percent": {"Sc 3d": 48, "Hf 5d": 36, "Se 4p": 11, "the rest": 6}, "states_at_the_fermi_level_per_eV_per_atom_of_its_element": {"Sc 3d": 0.78, "Hf 5d": 1.18, "Se 4p": 0.087}}, "structure": {"cell": {"a": 7.746, "b": 10.721, "c": 3.791}, "sites": [["Sc", "4e", 0.25, 0.25, 0], ["Hf", "2c", 0.5, 0, 0.5], ["Se", "4g", 0.2514, 0, 0], ["Se", "4j", 0, 0.2452, 0.5]], "relaxed_in": "r²SCAN", "starting_structure": "a calculated one, made by putting other elements into a structure from the Materials Project or the Crystallography Open Database and relaxing it with the learned potential PET-OMat"}, "ground_state": {"method": "r²SCAN", "program": "our DFT code", "energy_above_hull_meV_per_atom": 20, "magnetic_order": "none"}, "notes_on_the_results": {"notes": ["Part of Sc 3d lies far down, among the s bands, which pull its lower mark down to −9.3 eV, and can pull its centre too, which comes out at −3.56 eV, so neither is given as a value.", "Part of Hf 5d lies far down, among the s bands, which pull its lower mark down to −11.0 eV, and can pull its centre too, which comes out at −4.20 eV, so neither is given as a value.", "Within 1.5 eV of the Fermi level the density of states, per eV and atom and averaged over about 0.1 eV, is highest (1.90) at the upper end of that range. Unaveraged, it is under 0.002, as in a gap or a very light band, from about −1.96 to −1.31 eV."]}, "run_times": {"this_property": ["Our DFT code, r²SCAN single point with density of states (7 atoms, 324 k-points, 2,057-point k-mesh for the density of states): 29 s on 16 vCPUs (AMD EPYC)."]}}